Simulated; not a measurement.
{"formula": "La4Ag2Au5", "space_group": "P2/m", "property": "Bader charges", "method": {"name": "r²SCAN, with Bader's analysis of the density", "program": "our DFT code", "known_error": "In our tests on over 100 crystals, our DFT code's and VASP's mean charges of an element differed by 0.01 e in the median, and by about 0.3 e at most, in perchlorates, where our DFT code's match a calculation with all the electrons."}, "notes": ["Sites are numbered by element in the order of the structure's list, and are given only where an element's atoms differ by 0.05 e or more.", "A Bader charge is not an oxidation state: in a salt it's usually smaller, and in an alloy it also counts how the atoms share the space.", "Our own script averages the atoms' charges, and gives any maximum of the density on a bond between two like atoms of a non-metal or metalloid to those atoms.", "Electrons between the atoms, as in an electride, count as an atom's unless the density has a maximum there.", "The values leave out spin–orbit coupling."], "structure": {"cell": {"a": 8.09, "b": 3.896, "c": 8.899, "beta": 92.72}, "sites": [["La", "2m", 0.2167, 0, 0.3564], ["La", "2m", 0.2672, 0, 0.8703], ["Ag", "2n", 0.4229, 0.5, 0.6253], ["Au", "1b", 0, 0.5, 0], ["Au", "2n", 0.086, 0.5, 0.6416], ["Au", "2n", 0.3778, 0.5, 0.1199]], "relaxed_in": "r²SCAN", "starting_structure": "a calculated one from the Alexandria database"}, "values": {"mean_charges_e": {"La": 1.6, "Ag": -0.55, "Au": -1.06}, "charges_of_unlike_sites_e": {"Au1": -0.95, "Au2": -1.1, "Au3": -1.08}, "mean_basin_volumes_Å3": {"La": 22.5, "Ag": 24.3, "Au": 28.3}}, "ground_state": {"method": "r²SCAN", "program": "our DFT code", "energy_above_hull_meV_per_atom": 63, "magnetic_order": "none"}, "run_times": {"this_property": ["Our DFT code, r²SCAN single point with Bader charges (11 atoms, 330 k-points): 29 s on 16 vCPUs (Intel Xeon)."]}}